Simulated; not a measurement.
{"formula": "LaOBr", "space_group": "P4/nmm", "property": "relaxed structure and ground state", "method": {"name": "PBE+D3", "program": "dft", "in_general": "The crystal is relaxed with density functional theory in a plane-wave PAW code, using PBE+D3, with spin. That is PBE, a GGA functional, with the D3(BJ) correction for dispersion forces. DFT starts from a learned potential's guess (PET-MAD or PET-OMat) where that lies near the starting structure, and from the starting structure too where the guess goes far. A few collinear magnetic orders are tried wherever a moment survives, and the relaxation keeps the starting symmetry unless such an order lowers it. All this is at 0 K, for perfectly ordered crystals, without zero-point energy, spin–orbit coupling or a Hubbard U."}, "values": {"volume_Å3_per_atom": 21.06, "density_g_per_cm3": 6.17, "formation_energy_eV_per_atom": -3.054, "band_gap_eV": 3.64, "least_direct_gap_eV": 3.64, "magnetic_order": "none"}, "structure": {"origin_choice": 2, "cell": {"a": 4.138, "c": 7.381}, "sites": [["La", "2c", 0.25, 0.25, 0.1625], ["O", "2a", 0.75, 0.25, 0], ["Br", "2c", 0.25, 0.25, 0.6349]], "relaxed_in": "PBE+D3", "starting_structure": "a measured one from the Crystallography Open Database", "before_relaxation": {"space_group": "P4/nmm", "origin_choice": 2, "cell": {"a": 4.159, "c": 7.392}, "sites": [["La", "2c", 0.25, 0.25, 0.1622], ["O", "2a", 0.75, 0.25, 0], ["Br", "2c", 0.25, 0.25, 0.6349]]}}, "measured": ["Measured at an unlisted temperature: a = 4.159 Å and c = 7.392 Å (Haeuseler and Jung, Materials Research Bulletin 21, 1291, 1986; COD 1530049). The relaxed volume is 1.1% smaller. In the measured cell, the relaxed fractional coordinates put every atom within 0.01 Å of its measured place."], "notes_on_the_results": {"notes": ["Relaxed LaOBr: space group P4/nmm, 6 atoms in the primitive cell, 21.06 Å³ per atom, 6.17 g/cm³", "Neighbours: La has 4 O at 2.39 Å and 5 Br (4 at 3.29 and 1 at 3.49 Å) [1 more Br at 3.89 Å]. O has 4 La at 2.39 Å. Br has 5 La (4 at 3.29 and 1 at 3.49 Å). The shortest La–La distance is 3.78 Å.", "Formation energy: −3.054 eV per atom, from double hcp La (space group P6_3/mmc), O₂ molecules and solid Br₂ (space group Cmce).", "Magnetism: no moments survive from a start with parallel spins.", "Band gap (PBE+D3): 3.64 eV, direct, at Γ."]}, "run_times": {"this_calculation": ["PBE+D3 single point, 2 runs (6 atoms): 5 s (294 k-points) and 12 s (64 k-points, spin-polarised) on 4 vCPUs.", "PBE+D3 relaxation (6 atoms, 64 k-points, 7 steps): 6 s on 4 vCPUs (AMD EPYC).", "PBE+D3 single point with band energies, 2 runs (6 atoms, 64 k-points): 5 s (bands at 66 k-points) and 5 s (bands at 3 k-points) on 4 vCPUs.", "s-dftd3, D3 dispersion energies at several volumes (6 atoms): 1 s on 4 vCPUs (Intel Xeon).", "Together these used 2.3 vCPU-minutes."]}}